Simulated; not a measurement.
{"formula": "C6H7Br2NO", "space_group": "P2_1/c", "property": "refractive index and optical absorption", "method": {"name": "r²SCAN+rVV10 by independent particles, moved to HSE06's gap, without excitons, local fields, phonons or spin–orbit coupling", "program": "dft", "known_error": "In our tests on three crystals of molecules or rare-gas atoms the refractive index was 6 to 9% too high, partly because their relaxed cells are denser than the measured ones."}, "notes": ["Local fields, which are strong in a molecule or a molecular ion, would lower the index most along its bonds, and can halve the birefringence, though they hardly changed a carbonate's.", "The onsets rest on HSE06's gap, which is too narrow in such crystals, and leave out excitons, which lower a real edge and so take back much of that error, or reverse it. In our two tests, that gap lay 0.3 and 0.4 eV above the measured edge of absorption.", "Coordinates of k are in the reciprocal axes of the conventional cell.", "The remaining notes are on the crystal's structure and ground state.", "In a crystal of molecules, the gap in r²SCAN+rVV10 was typically 35 to 45% narrower than by G₀W₀ in our tests."], "values": {"refractive_index_at_long_wavelengths": 1.69, "electronic_permittivity": 2.85, "refractive_index_at_589_nm": 1.71, "refractive_index_at_589_nm_by_polarisation": {"at 32° from c": 1.61, "along b": 1.72, "at 50° from a": 1.79}, "birefringence_at_long_wavelengths": 0.164, "birefringence_at_589_nm": 0.176, "abbe_number": 44, "onset_of_direct_absorption_at_1_per_μm_eV": 5.39, "onset_above_band_gap_eV": 0.26, "onset_of_direct_absorption_at_10_per_μm_eV": 6.08, "direct_absorption_at_589_nm_per_μm": 0, "efficiency_of_an_ideal_solar_cell_0.5_μm_thick_by_direct_absorption_percent": 0.0}, "structure": {"cell": {"a": 14.275, "b": 6.499, "c": 9.327, "beta": 107.98}, "sites": [["C", "4e", 0.071, 0.0857, 0.2746], ["C", "4e", 0.1565, 0.1751, 0.3909], ["C", "4e", 0.2004, 0.6687, 0.0221], ["C", "4e", 0.2334, 0.0072, 0.4438], ["C", "4e", 0.2975, 0.53, 0.8429], ["C", "4e", 0.3396, 0.0732, 0.4911], ["H", "4e", 0.0819, 0.1419, 0.9756], ["H", "4e", 0.1295, 0.7272, 0.9511], ["H", "4e", 0.1844, 0.2022, 0.8341], ["H", "4e", 0.1914, 0.6177, 0.1286], ["H", "4e", 0.253, 0.7052, 0.544], ["H", "4e", 0.284, 0.064, 0.2424], ["H", "4e", 0.3216, 0.6857, 0.8326], ["O", "4e", 0.1303, 0.2506, 0.0146], ["N", "4e", 0.0056, 0.0142, 0.183], ["Br", "4e", 0.3746, 0.1386, 0.9972], ["Br", "4e", 0.4344, 0.5757, 0.1493]], "relaxed_in": "r²SCAN+rVV10", "starting_structure": "a measured one from the Crystallography Open Database"}, "ground_state": {"method": "r²SCAN+rVV10", "program": "dft", "energy_above_hull_meV_per_atom": 399, "magnetic_order": "none"}, "notes_on_the_results": {"notes": ["Every transition is moved up by 1.04 eV, which makes the least direct gap 5.17 eV, as in HSE06. The band gap in HSE06 is 5.13 eV, and without phonons nothing is absorbed between the two.", "The transition across r²SCAN+rVV10's least direct gap, at a point near k = (0.5, 0.19, 0), is forbidden or nearly so: its Kane energy 2|p|²/m is under 0.01 eV. The first transition at that point whose mean Kane energy is 1 eV or more lies 1.13 eV higher.", "Some polarisation reaches 1 per μm at 5.37 eV, and at 5.91 eV all of them do, a spread of 0.54 eV. The first polarisation lies at 5° from c and the last at 15° from a, 51° apart. In between, the strongest absorption falls back to 1.9 per μm, at 5.64 eV.", "Up to 12 eV, the mean ε₂, smoothed by 0.1 eV, has peaks of 2.1 at 7.5 eV, 4.4 at 8.9 eV and 3.2 at 11.1 eV."]}, "run_times": {"this_property": ["HSE06 single point with band energies (68 atoms, 9 k-points, bands at 9 k-points): 40 s on 32 vCPUs (Intel Xeon).", "r²SCAN+rVV10 single point with independent-particle optics (68 atoms, 18 k-points, 296 bands, k·p interpolation between the k-points): 65 s on 16 vCPUs (Intel Xeon).", "r²SCAN+rVV10 single point with independent-particle optics (68 atoms, 18 k-points, 1 k-point for the optics, 110 empty bands): 39 s on 16 vCPUs (Intel Xeon).", "Together these used 49 vCPU-minutes."]}}